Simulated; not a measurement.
{"formula": "Pd3Pb", "space_group": "Pm-3m", "property": "relaxed structure and ground state", "method": {"name": "PBEsol", "program": "dft", "in_general": "The crystal is relaxed with density functional theory in a plane-wave PAW code, using PBEsol, a GGA functional, with spin. DFT starts from a learned potential's guess (PET-MAD or PET-OMat) where that lies near the starting structure, and from the starting structure too where the guess goes far. A few collinear magnetic orders are tried wherever a moment survives, and the relaxation keeps the starting symmetry unless such an order lowers it. All this is at 0 K, for perfectly ordered crystals, without zero-point energy, spin–orbit coupling, a Hubbard U or long-range dispersion forces."}, "structure": {"cell": {"a": 4.037}, "sites": [["Pd", "3c", 0, 0.5, 0.5], ["Pb", "1a", 0, 0, 0]], "relaxed_in": "PBEsol", "starting_structure": "a measured one from the Crystallography Open Database", "before_relaxation": {"space_group": "Pm-3m", "cell": {"a": 4.014}, "sites": [["Pd", "3c", 0, 0.5, 0.5], ["Pb", "1a", 0, 0, 0]]}}, "values": {"volume_Å3_per_atom": 16.45, "density_g_per_cm3": 13.29, "formation_energy_eV_per_atom": -0.304, "band_gap_eV": 0.0, "magnetic_order": "none"}, "measured": ["Measured at an unlisted temperature: a = 4.014 Å (Zeitschrift für Metallkunde 37, 137, 1946; COD 1538795). Cells that old were often given in kX units, and so may be 0.2% too short. The relaxed volume is 1.7% larger."], "notes_on_the_results": {"notes": ["Relaxed Pd₃Pb: space group Pm-3m, 4 atoms in the primitive cell, 16.45 Å³ per atom, 13.29 g/cm³", "Neighbours: Pd has 8 Pd at 2.85 Å and 4 Pb at 2.85 Å [cuboctahedron]. Pb has 12 Pd at 2.85 Å [cuboctahedron].", "Formation energy: −0.304 eV per atom, from fcc Pd (space group Fm-3m) and fcc Pb (space group Fm-3m).", "Magnetism: no moments. No lower state came from starting with parallel spins.", "Band gap (PBEsol): none, as the valence and conduction bands overlap, by at least 0.43 eV. The density of states at the Fermi level, averaged over about 0.1 eV, is 0.20 per eV per atom."]}, "run_times": {"this_calculation": ["PBEsol single point, 4 runs (4 atoms): from 2 s (128 k-points, spin-polarised) to 3 s (500 k-points, spin-polarised, light settings) on 4 vCPUs (AMD EPYC), summing to 11 s.", "PBEsol relaxation, 2 runs (4 atoms): 3 s (9×9×9 k-mesh, 5 steps) and 8 s (3,456 k-points, 2 steps) on 4 vCPUs (AMD EPYC).", "PBEsol single point with band energies, 4 runs (4 atoms, 686 k-points): from 3 s (bands at 15 k-points) to 7 s (bands at 386 k-points) on 4 vCPUs (AMD EPYC), summing to 17 s.", "Together these used 2.6 vCPU-minutes."]}}